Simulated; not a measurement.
{"formula": "Fr3Rb2Br5", "space_group": "C2/m", "property": "electric field gradients and quadrupole couplings", "method": {"name": "r²SCAN+rVV10", "program": "dft", "known_error": "In our tests on 74 crystals, 83 quadrupole couplings of various elements lay typically 10% from the measured ones, and within 25% four times in five, though small ones can be far off."}, "notes": ["The gradients are for atoms at rest. Vzz is the tensor's principal value of largest size. A coupling is the size of eQVzz/h, for the isotope's tabulated quadrupole moment Q (Stone, IAEA, INDC(NDS)-0833, 2021). A site's number counts its element's sites in the structure's order.", "We haven't compared a gradient at Fr1 and Fr2 with measurement, so the known error doesn't cover it.", "The values leave out spin–orbit coupling.", "The remaining notes are on the crystal's structure and ground state.", "Nearly all the compounds of Fr from which the hull is built are copies of like elements' compounds, so a missing competing phase is likelier than usual.", "The gap of a halide in r²SCAN+rVV10 is typically 25 to 35% too narrow, by our tests.", "With spin–orbit coupling a gap in r²SCAN+rVV10 is usually too narrow, so it needn't be nearer the real one than the gap without."], "caution": "Some of these results are doubtful; see the notes after them.", "values": {"sites": {"Fr1": {"Vzz_1e21_V_per_m2": -10.8, "asymmetry": 0.63}, "Fr2": {"Vzz_1e21_V_per_m2": -3.6, "asymmetry": 0.69}, "Rb": {"Vzz_1e21_V_per_m2": 1.06, "asymmetry": 0.09, "isotope": "87Rb", "quadrupole_coupling_size_MHz": 3.43, "highest_NQR_line_MHz": 1.72}, "Br1": {"Vzz_1e21_V_per_m2": 1.79, "asymmetry": 0.82, "Vzz_axis": "along b", "isotope": "79Br", "quadrupole_coupling_size_MHz": 13.3, "highest_NQR_line_MHz": 7.38}, "Br2": {"Vzz_1e21_V_per_m2": -0.047, "asymmetry": 0.39, "Vzz_axis": "at 73° to its shortest bond (to Rb)", "isotope": "79Br", "quadrupole_coupling_size_MHz": 0.349, "highest_NQR_line_MHz": 0.179}, "Br3": {"Vzz_1e21_V_per_m2": -0.91, "asymmetry": 0.71, "Vzz_axis": "along b", "isotope": "79Br", "quadrupole_coupling_size_MHz": 6.82, "highest_NQR_line_MHz": 3.68}}}, "structure": {"cell": {"a": 16.715, "b": 5.045, "c": 12.509, "beta": 119.87}, "sites": [["Fr", "2a", 0, 0, 0], ["Fr", "4i", 0.2092, 0, 0.7967], ["Rb", "4i", 0.4021, 0, 0.5926], ["Br", "2c", 0, 0, 0.5], ["Br", "4i", 0.1939, 0, 0.3195], ["Br", "4i", 0.4053, 0, 0.1162]], "relaxed_in": "r²SCAN+rVV10", "starting_structure": "a guess, made by putting other elements into another crystal's structure, with its cell estimated from like compounds, by learned potentials and a fit to DFT's volumes"}, "ground_state": {"method": "r²SCAN+rVV10", "program": "dft", "energy_above_hull_meV_per_atom": 41, "magnetic_order": "none"}, "notes_on_the_results": {"notes": ["By Löwdin's projections, Br1's p orbital along the axis of Vzz holds 1.93 electrons, and the two across it 1.93 each on average; Br2's p orbital along the axis of Vzz holds 1.93 electrons, and the two across it 1.93 each on average; Br3's p orbital along the axis of Vzz holds 1.93 electrons, and the two across it 1.93 each on average. These counts move charge from anions to cations, so they compare only between sites with like neighbours, and to about 0.03 electron. In our tests an imbalance of under 0.2 electron followed the gradient poorly.", "Where the asymmetry is near 1, Vzz's sign and axis say little."]}, "run_times": {"this_property": ["r²SCAN+rVV10 single point with electric field gradients (10 atoms, 108 k-points): 25 s on 16 vCPUs (Intel Xeon).", "r²SCAN+rVV10 single point (10 atoms, 108 k-points): 25 s on 16 vCPUs (Intel Xeon).", "Together these used 13 vCPU-minutes."]}}